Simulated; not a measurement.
{"material": "amorphous Ga₂Sn₂O₇ on monolayer WSe₂", "family": "amorphous insulators on monolayer channels", "design": {"channel": "WSe2", "host": "Ga", "guest": "Sn", "share": 0.5, "nitrogen": 0}, "what": "one cell of amorphous Ga₂Sn₂O₇", "formula": "Ga22Sn22O77", "method": "Quenched from the melt with the learned potential PET-MAD, which also gave the vibrations, and relaxed with its cell in r²SCAN (our DFT code). The gap with vibrations is from one snapshot, so its difference from the gap at rest is noisy. A gap is at Γ. It passes over one filled level for every 20 anions, and up to as many empty ones that are spread over fewer than ten atoms. The optical permittivity is from r²SCAN in VASP.", "check_against_measurements": {"summary": "This method failed its check, against 20 barriers for holes by photoemission on MoS₂ and WS₂ of one or more layers. A change of insulator was 1.31 eV off (root mean square), where 0.5 was allowed and predicting no change gives 1.28. The values were 1.0 eV off, and the worst, one each of TiO₂ and ZnO, 2.5 eV. Three changes of channel on silica were 0.95 eV off, against 0.57. Six conduction edges by internal photoemission were from 0.4 eV too low to 1.4 eV too high. These figures are from before hydrogen was tethered to the anions in the melt. The channel's gap, which the barrier for electrons subtracts, is unchecked, as are the density, the permittivity and the bonds.", "properties": {}}, "caveats": ["By our own rule, a cell is partly crystallised if its cations' strongest Bragg peak is over half a perfect crystal's. Glassy ones have 0.15 to 0.4 of it, and some lie between.", "The hybrid's gaps of these glasses can miss those of real films by about 2 eV either way. Silica's is 9.9 eV against a measured 8.9 (Afanas'ev and Stesmans, 2000)."], "quench_ps": 14.7, "partly_crystallised": false, "density_g_cm3": 6.149, "optical_permittivity_zz": 4.05, "gap_ev": {"r2scan": 1.663, "hse06": 2.721, "dielectric_dependent_pbe0": 3.423, "dielectric_dependent_pbe0_with_vibrations": 3.252}, "cations": {"Ga": {"anions_around": 4.727, "median_bond_angstrom": 1.901}, "Sn": {"anions_around": 5.773, "median_bond_angstrom": 2.063}}, "largest_force_left_ev_angstrom": 0.029, "structure_from_learned_potential": {"lattice_angstrom": [[11.357, 0.0, 0.0], [0.0, 11.357, 0.0], [0.0, 0.0, 11.357]], "sites_fractional": [["O", 0.296, 0.3785, 0.7082], ["O", 0.695, 0.1675, 0.1239], ["O", 0.5378, 0.7422, 0.0685], ["O", 0.0764, 0.3264, 0.879], ["O", 0.8046, 0.3395, 0.9305], ["O", 0.2612, 0.6758, 0.5227], ["O", 0.2337, 0.1351, 0.6222], ["Sn", 0.1403, 0.8113, 0.4755], ["O", 0.4472, 0.2735, 0.5463], ["O", 0.853, 0.9601, 0.2202], ["O", 0.6283, 0.1801, 0.3695], ["O", 0.244, 0.3096, 0.1975], ["O", 0.3804, 0.8083, 0.6927], ["O", 0.5666, 0.9945, 0.1991], ["Ga", 0.4273, 0.7064, 0.5624], ["O", 0.4521, 0.7543, 0.4018], ["Sn", 0.8088, 0.0495, 0.6448], ["Ga", 0.0053, 0.5412, 0.1309], ["O", 0.9401, 0.5871, 0.9877], ["Sn", 0.3854, 0.4381, 0.1812], ["O", 0.9363, 0.6101, 0.2556], ["Sn", 0.0461, 0.0068, 0.0878], ["Sn", 0.0263, 0.3859, 0.4431], ["Ga", 0.3936, 0.9213, 0.3526], ["Sn", 0.6838, 0.2873, 0.7791], ["O", 0.5541, 0.5277, 0.2287], ["Ga", 0.2523, 0.583, 0.9367], ["O", 0.8112, 0.7531, 0.406], ["O", 0.8705, 0.3098, 0.4826], ["Ga", 0.1388, 0.407, 0.7484], ["Ga", 0.7492, 0.3032, 0.3699], ["Ga", 0.6492, 0.4543, 0.1184], ["O", 0.0409, 0.7603, 0.8376], ["O", 0.2871, 0.4285, 0.0085], ["Sn", 0.0414, 0.9305, 0.7809], ["O", 0.4207, 0.1515, 0.0661], ["Ga", 0.0398, 0.6428, 0.7289], ["O", 0.1469, 0.6059, 0.0756], ["O", 0.3636, 0.4911, 0.3654], ["O", 0.8836, 0.8986, 0.6976], ["Sn", 0.2988, 0.9661, 0.653], ["O", 0.9493, 0.5055, 0.7468], ["Ga", 0.4256, 0.4795, 0.7368], ["O", 0.3853, 0.8488, 0.2013], ["O", 0.5233, 0.9689, 0.4458], ["Ga", 0.722, 0.0071, 0.1368], ["O", 0.0359, 0.7011, 0.574], ["O", 0.1184, 0.2291, 0.4276], ["O", 0.8581, 0.2794, 0.7124], ["Sn", 0.2159, 0.1693, 0.2988], ["Ga", 0.2393, 0.5934, 0.3818], ["O", 0.3686, 0.0886, 0.3068], ["Ga", 0.8869, 0.6686, 0.5158], ["Ga", 0.4673, 0.263, 0.9418], ["O", 0.8668, 0.1942, 0.2939], ["O", 0.2144, 0.9409, 0.079], ["O", 0.4368, 0.9338, 0.9332], ["O", 0.1302, 0.9079, 0.627], ["Sn", 0.4985, 0.6953, 0.237], ["O", 0.0707, 0.3403, 0.6165], ["O", 0.6442, 0.7909, 0.27], ["Ga", 0.4191, 0.7639, 0.8543], ["Sn", 0.8933, 0.7767, 0.2455], ["O", 0.0012, 0.8795, 0.3815], ["O", 0.6688, 0.9358, 0.9996], ["O", 0.0331, 0.8176, 0.1268], ["O", 0.6889, 0.5502, 0.9957], ["Sn", 0.655, 0.8439, 0.4343], ["Ga", 0.5033, 0.9021, 0.0779], ["O", 0.9328, 0.156, 0.0401], ["O", 0.7592, 0.3773, 0.2091], ["O", 0.4651, 0.3158, 0.2883], ["O", 0.3411, 0.1941, 0.8575], ["O", 0.664, 0.4139, 0.4577], ["Sn", 0.9306, 0.2165, 0.8672], ["O", 0.0037, 0.3754, 0.1244], ["O", 0.9166, 0.5129, 0.5049], ["Ga", 0.8481, 0.4227, 0.6242], ["O", 0.0756, 0.0698, 0.2537], ["Sn", 0.5464, 0.1264, 0.52], ["O", 0.2783, 0.9291, 0.4675], ["O", 0.0274, 0.1114, 0.758], ["Sn", 0.1498, 0.3197, 0.0429], ["O", 0.2929, 0.7406, 0.9651], ["O", 0.9665, 0.9394, 0.9453], ["O", 0.5124, 0.3529, 0.7963], ["Sn", 0.2212, 0.7626, 0.1324], ["O", 0.803, 0.661, 0.6479], ["Sn", 0.8211, 0.52, 0.8757], ["O", 0.7198, 0.4579, 0.732], ["O", 0.2212, 0.9698, 0.8206], ["Ga", 0.6784, 0.7208, 0.9893], ["O", 0.9547, 0.0908, 0.5393], ["Sn", 0.709, 0.7816, 0.7229], ["O", 0.7986, 0.1013, 0.8233], ["O", 0.7641, 0.987, 0.4736], ["O", 0.1619, 0.1448, 0.0276], ["O", 0.6601, 0.9539, 0.7212], ["O", 0.4649, 0.5416, 0.5894], ["O", 0.1666, 0.5592, 0.7941], ["O", 0.5968, 0.7634, 0.5786], ["O", 0.1871, 0.7358, 0.3123], ["Ga", 0.3552, 0.2253, 0.691], ["Ga", 0.6562, 0.0255, 0.8678], ["Sn", 0.9201, 0.0427, 0.371], ["Ga", 0.9364, 0.7614, 0.9734], ["O", 0.5836, 0.7498, 0.8456], ["Ga", 0.8456, 0.2559, 0.1385], ["O", 0.8001, 0.7143, 0.8691], ["O", 0.5945, 0.1729, 0.884], ["Sn", 0.4945, 0.418, 0.4523], ["O", 0.1266, 0.484, 0.3493], ["O", 0.5154, 0.3672, 0.0643], ["O", 0.4425, 0.0758, 0.6599], ["Sn", 0.3017, 0.0493, 0.9589], ["Ga", 0.0795, 0.1738, 0.6048], ["O", 0.6774, 0.177, 0.6258], ["O", 0.3968, 0.5923, 0.8442], ["Sn", 0.5273, 0.1687, 0.2126], ["O", 0.8098, 0.7688, 0.0861], ["O", 0.3456, 0.6159, 0.1809]]}, "structure_after_r2scan": {"lattice_angstrom": [[11.451, -0.206, 0.078], [-0.206, 11.43, -0.011], [0.078, -0.011, 11.1]], "sites_fractional": [["O", 0.2996, 0.378, 0.7111], ["O", 0.6954, 0.1678, 0.1195], ["O", 0.5346, 0.737, 0.0664], ["O", 0.0765, 0.3281, 0.8784], ["O", 0.8098, 0.3375, 0.9417], ["O", 0.256, 0.67, 0.5143], ["O", 0.2339, 0.1343, 0.6157], ["Sn", 0.1377, 0.8075, 0.4703], ["O", 0.45, 0.2713, 0.5472], ["O", 0.8562, 0.9642, 0.2133], ["O", 0.6289, 0.1789, 0.3693], ["O", 0.2433, 0.2997, 0.1981], ["O", 0.3754, 0.8064, 0.6916], ["O", 0.5657, 0.9948, 0.1995], ["Ga", 0.4201, 0.7022, 0.5629], ["O", 0.4482, 0.753, 0.4023], ["Sn", 0.8081, 0.0495, 0.6444], ["Ga", 0.0112, 0.5431, 0.1427], ["O", 0.941, 0.5888, 0.997], ["Sn", 0.3799, 0.4294, 0.186], ["O", 0.9365, 0.6178, 0.2627], ["Sn", 0.0448, 0.0108, 0.0853], ["Sn", 0.0289, 0.3879, 0.436], ["Ga", 0.3979, 0.9192, 0.3516], ["Sn", 0.6864, 0.2845, 0.7785], ["O", 0.5514, 0.5284, 0.2423], ["Ga", 0.254, 0.5838, 0.9399], ["O", 0.8062, 0.7542, 0.4062], ["O", 0.8722, 0.3127, 0.4823], ["Ga", 0.1454, 0.4096, 0.7477], ["Ga", 0.7501, 0.3027, 0.3718], ["Ga", 0.6446, 0.4551, 0.1283], ["O", 0.0416, 0.7634, 0.8377], ["O", 0.2805, 0.4309, 0.0143], ["Sn", 0.0383, 0.932, 0.7774], ["O", 0.4221, 0.1525, 0.067], ["Ga", 0.0445, 0.6436, 0.7297], ["O", 0.1492, 0.6122, 0.0774], ["O", 0.3484, 0.4655, 0.3772], ["O", 0.8791, 0.8981, 0.6955], ["Sn", 0.2965, 0.9643, 0.6512], ["O", 0.95, 0.5093, 0.7513], ["Ga", 0.4314, 0.478, 0.7398], ["O", 0.3847, 0.8459, 0.1982], ["O", 0.5243, 0.967, 0.4485], ["Ga", 0.7229, 0.0099, 0.1365], ["O", 0.0297, 0.7062, 0.5753], ["O", 0.12, 0.2328, 0.4271], ["O", 0.8605, 0.2798, 0.7141], ["Sn", 0.2221, 0.1633, 0.3062], ["Ga", 0.2457, 0.592, 0.3641], ["O", 0.3719, 0.0864, 0.3115], ["Ga", 0.8838, 0.6651, 0.5105], ["Ga", 0.4693, 0.2651, 0.9403], ["O", 0.8655, 0.1963, 0.2903], ["O", 0.2145, 0.9474, 0.0833], ["O", 0.4418, 0.9379, 0.9298], ["O", 0.1277, 0.9096, 0.6225], ["Sn", 0.4962, 0.6934, 0.2382], ["O", 0.0738, 0.345, 0.6143], ["O", 0.64, 0.7954, 0.2676], ["Ga", 0.4237, 0.7634, 0.8512], ["Sn", 0.8938, 0.7811, 0.2465], ["O", 0.0007, 0.8824, 0.3782], ["O", 0.6688, 0.9336, 0.9994], ["O", 0.0319, 0.8205, 0.1216], ["O", 0.6886, 0.5494, 0.002], ["Sn", 0.6542, 0.8455, 0.4355], ["Ga", 0.5063, 0.8981, 0.0757], ["O", 0.9368, 0.1595, 0.0414], ["O", 0.7558, 0.3783, 0.2116], ["O", 0.4689, 0.3117, 0.2864], ["O", 0.3428, 0.1957, 0.8569], ["O", 0.6637, 0.4103, 0.4612], ["Sn", 0.9307, 0.2156, 0.8669], ["O", 0.0022, 0.3777, 0.1286], ["O", 0.9286, 0.5147, 0.5055], ["Ga", 0.8556, 0.4248, 0.6269], ["O", 0.0767, 0.0732, 0.2541], ["Sn", 0.5453, 0.126, 0.5222], ["O", 0.2791, 0.9243, 0.465], ["O", 0.0278, 0.1123, 0.7571], ["Sn", 0.1444, 0.316, 0.0458], ["O", 0.2986, 0.7428, 0.9665], ["O", 0.963, 0.942, 0.9434], ["O", 0.5178, 0.3548, 0.7963], ["Sn", 0.2159, 0.7728, 0.1288], ["O", 0.7925, 0.653, 0.6409], ["Sn", 0.8238, 0.5178, 0.8843], ["O", 0.7262, 0.4534, 0.7372], ["O", 0.2199, 0.9705, 0.8209], ["Ga", 0.6786, 0.7179, 0.99], ["O", 0.9546, 0.0943, 0.5384], ["Sn", 0.7141, 0.7801, 0.7197], ["O", 0.7955, 0.1002, 0.8254], ["O", 0.7657, 0.9882, 0.4695], ["O", 0.1619, 0.1442, 0.0201], ["O", 0.6599, 0.9513, 0.7168], ["O", 0.4657, 0.543, 0.5885], ["O", 0.1693, 0.5626, 0.7934], ["O", 0.5944, 0.7624, 0.58], ["O", 0.1825, 0.7382, 0.3063], ["Ga", 0.3534, 0.2253, 0.6879], ["Ga", 0.6472, 0.0231, 0.8659], ["Sn", 0.9208, 0.047, 0.3674], ["Ga", 0.9357, 0.76, 0.9746], ["O", 0.5867, 0.7503, 0.8448], ["Ga", 0.8432, 0.263, 0.1319], ["O", 0.8017, 0.7097, 0.868], ["O", 0.5923, 0.1716, 0.883], ["Sn", 0.4961, 0.4182, 0.45], ["O", 0.1215, 0.4881, 0.3276], ["O", 0.5107, 0.3749, 0.0625], ["O", 0.4391, 0.074, 0.6629], ["Sn", 0.3056, 0.0503, 0.9588], ["Ga", 0.0826, 0.1784, 0.6021], ["O", 0.6792, 0.1754, 0.6249], ["O", 0.3989, 0.5922, 0.8462], ["Sn", 0.5303, 0.1666, 0.2121], ["O", 0.8076, 0.7685, 0.0882], ["O", 0.3401, 0.6053, 0.2023]]}, "run_times": ["r²SCAN and HSE06 on the channel in our DFT code, 2 runs (3 to 12 atoms): 24 to 45 s each on 16 vCPUs (AMD EPYC, Intel Xeon).", "melt, quench and vibrations of the glass with PET-MAD, 6 runs (121 atoms): 1,995 to 3,324 s each on 4 vCPUs (AMD EPYC).", "r²SCAN relaxation of the glass in our DFT code, 6 runs (121 atoms): 168 to 764 s each on 16 vCPUs (AMD EPYC, Intel Xeon).", "levels of the glass in our DFT code, once with HSE06 and twice with dielectric-dependent PBE0, 6 runs (121 atoms): 390 to 684 s each on 16 vCPUs (AMD EPYC, Intel Xeon).", "melt and quench of the film with PET-MAD, 16 runs (144 atoms): 1,866 to 4,532 s each on 4 vCPUs (AMD EPYC).", "relaxation of the sheet on the film with PET-MAD and D3, 16 runs (180 atoms): 443 to 1,261 s each on 4 vCPUs (AMD EPYC).", "r²SCAN+rVV10 relaxation of the stack in our DFT code, 16 runs (180 atoms): 93 to 167 s each on 16 vCPUs (AMD EPYC, Intel Xeon)."]}